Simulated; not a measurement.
{"material": "amorphous SiO₂/largely crystalline HfO₂ with an oxide layer of 75% Ce and 25% Ga", "family": "dipole layers between amorphous silica and largely crystalline hafnia", "design": {"dopant": "Ce", "codopant": "Ga", "share": 25}, "added_cations_1e14_per_cm2": {"Ce": 5.44, "Ga": 1.81}, "method": "Learned potentials made this structure. NEP89 quenched the two films, and PET-MAD relaxed them, and then, with every mass set to 25 u, melted the middle of the stack at 5000 K, held it at 3200 K for 4.5 ps, cooled it to 1400 K in 9 ps and then to 100 K, and relaxed it. r²SCAN at 500 eV (PAW, Γ point, dipole correction) then relaxed it for up to 12 steps, towards 0.12 eV/Å. Atoms tagged 0 stayed where the potentials put them, and those tagged 2 moved as one body. The undoped stacks' and crystalline oxides' values were calculated beforehand in the DFT code, with the same PAW files. A threshold shift is the vacuum step of a blank, which is the same stack with a layer of HfO₂, less this stack's.", "check_against_measurements": "This method missed its check: for six elements, differences between mean shifts were 0.32 V off, where 0.25 was allowed and predicting no change gives 0.44. That supports a large change's direction, and not its size. The other quantities are unchecked. No measured shift was compared for Ce. No measured shift was compared for Ga.", "limits": "There is no silicon channel, gate metal or fixed charge, and the layer was put at the interface by hand. The potentials have no explicit long-range electrostatics. PET-MAD's energies favour large dipoles more than r²SCAN's do, so it probably exaggerates differences between layers. The slab's free faces can set its gap. The melt's height is fixed by an assumed volume for each oxide, which the added thickness mostly repeats.", "note": "This is one small glass. Its step scatters from glass to glass by 0.6 to 1.2 V, depending on the layer, so only the mean of many is a prediction. A state's shares are as the DFT code divides it among the atoms, and another division would give other shares.", "zero_of_the_shifts": "The blank only adds HfO₂ to HfO₂, which should shift nothing, yet its vacuum step lies 0.26 ± 0.05 V from that of the stack with no layer, for an unknown cause. So the zero of these shifts is unsure by about that much, and those from the blank were mostly more negative than the measured ones.", "threshold_shift_of_all_cells_V": {"mean": -0.463, "standard_error": 0.065, "cells": 123, "mean_from_the_stack_with_no_layer": -0.201}, "r2SCAN": {"vacuum_step_hafnia_less_silica_eV": -1.836, "slab_gap_eV": 1.125, "highest_filled_state_shares": {"O": 0.93, "Si": 0.01, "Hf": 0.01, "Ga": 0.01, "Ce": 0.04}, "lowest_empty_state_shares": {"O": 0.03, "Si": 0.0, "Hf": 0.0, "Ga": 0.0, "Ce": 0.97}, "threshold_shift_V": 0.829, "largest_force_left_eV_per_angstrom": 0.103, "dopants": {"Ce": {"effective_coordination_number": 4.67, "oxygen_bond_angstrom": 2.241, "share_of_its_oxygens_on_Si": 0.23, "share_of_its_oxygens_on_Hf": 0.73}, "Ga": {"effective_coordination_number": 3.95, "oxygen_bond_angstrom": 1.844, "share_of_its_oxygens_on_Si": 0.12, "share_of_its_oxygens_on_Hf": 0.75}}, "Si_O_Si_bridges": 43, "oxygens_on_one_Si": 10, "O_O_bonds": 0}, "structure_from_the_learned_potentials": {"cell_angstrom": [10.5, 10.5, 29.0], "elements": "O Si O Si O O O O O O Si O Si O O O O Si O Si O O O Si O O Si O O O O Si Si Si O O Si O Si O O O O O O O Si Si Si O Si O Si Si O Si O O O O Si O Si Si O O O O O O Si O O Hf O O Hf Hf Hf Hf O Hf O O Hf O Hf Hf Hf Hf O Hf O O O Hf O O Hf Hf O O O O O O O O O O O Hf Hf O O O O O Hf O Hf Hf O Hf Hf O O O Hf O O O O O O O Hf O O O O O O O O Ga O O O Ga O Ce Ce Ce O Ce O Ce O O O O O Ce O O O", "tags": "01110011101001001010010001100110000011100011000111010000011110111111101121121222211212222111122112211222212212121121222121121112222112111112121111111111111111111111111", "positions_angstrom": [[3.092, 1.121, 7.405], [9.558, 10.25, 12.555], [5.394, 5.89, 9.49], [7.297, 8.207, 12.087], [2.183, 6.984, 5.613], [3.866, 6.94, 7.654], [1.668, 2.28, 9.336], [0.472, 7.04, 10.332], [2.741, 0.35, 11.748], [9.058, 6.115, 8.323], [3.108, 9.946, 10.483], [5.565, 9.463, 7.246], [1.804, 0.98, 8.37], [0.54, 4.597, 9.569], [3.583, 2.873, 5.591], [0.832, 9.074, 6.252], [9.076, 2.201, 10.009], [8.568, 6.41, 6.812], [2.08, 10.183, 9.256], [7.041, 9.083, 7.808], [3.903, 4.361, 7.888], [8.863, 8.766, 12.46], [1.005, 6.893, 7.925], [4.42, 4.039, 6.373], [9.868, 6.897, 5.923], [7.334, 6.96, 10.979], [6.225, 10.394, 10.253], [9.535, 0.22, 5.244], [8.294, 2.97, 7.873], [2.669, 3.64, 11.38], [2.935, 8.355, 10.738], [8.001, 0.454, 5.777], [0.483, 0.132, 5.979], [3.167, 1.306, 5.8], [6.786, 10.088, 5.039], [8.024, 4.979, 6.19], [2.052, 7.012, 10.793], [7.261, 4.175, 10.021], [1.341, 3.416, 10.439], [7.524, 7.674, 7.054], [7.779, 2.079, 5.598], [0.487, 0.898, 7.425], [7.003, 9.239, 9.378], [3.256, 8.314, 16.609], [7.997, 10.326, 7.306], [5.934, 3.531, 6.58], [3.774, 6.914, 6.01], [7.7, 2.718, 9.41], [3.237, 3.358, 12.906], [0.033, 10.306, 13.836], [7.532, 3.424, 6.522], [4.102, 7.3, 14.1], [3.947, 5.738, 8.761], [5.308, 9.598, 5.649], [4.627, 8.132, 5.298], [0.841, 7.464, 6.401], [4.285, 0.281, 5.232], [6.687, 1.432, 9.8], [4.634, 10.307, 10.05], [10.373, 0.178, 11.189], [9.759, 1.705, 11.331], [4.343, 5.45, 5.546], [0.084, 6.099, 9.036], [6.501, 5.535, 10.625], [0.336, 2.857, 11.616], [2.1, 6.486, 12.307], [2.28, 2.336, 13.827], [2.801, 5.914, 9.852], [5.838, 3.74, 18.158], [1.712, 0.873, 5.167], [2.547, 7.25, 13.665], [5.871, 5.111, 12.027], [3.69, 3.051, 21.955], [6.742, 10.093, 19.25], [7.43, 1.22, 20.292], [8.891, 8.297, 23.909], [8.27, 6.555, 19.667], [10.188, 3.046, 23.537], [2.276, 8.299, 22.436], [4.94, 3.047, 23.539], [6.411, 10.047, 22.147], [8.52, 2.868, 19.603], [2.317, 1.285, 20.42], [8.94, 6.546, 21.951], [2.735, 6.293, 16.547], [8.89, 1.299, 23.909], [10.187, 6.546, 23.537], [10.189, 10.046, 23.538], [7.524, 1.297, 22.433], [2.001, 2.505, 16.041], [6.197, 6.433, 19.157], [5.686, 1.979, 17.347], [4.316, 10.461, 14.23], [8.94, 10.045, 21.952], [3.642, 8.3, 23.912], [6.312, 5.428, 17.228], [4.171, 2.279, 16.038], [3.641, 4.803, 23.913], [2.275, 4.8, 22.437], [4.57, 7.041, 20.019], [0.108, 9.056, 16.467], [0.832, 4.797, 23.959], [3.641, 1.3, 23.912], [8.891, 4.798, 23.91], [1.162, 6.549, 22.148], [1.654, 4.478, 16.105], [8.941, 3.047, 21.951], [6.084, 8.296, 23.957], [2.198, 2.55, 18.021], [6.413, 3.046, 22.148], [6.435, 10.366, 17.291], [4.939, 10.046, 23.538], [2.262, 0.182, 13.658], [0.965, 6.358, 17.67], [6.083, 1.296, 23.96], [10.15, 3.943, 18.872], [1.162, 3.047, 22.15], [1.162, 10.049, 22.149], [7.526, 4.797, 22.434], [6.631, 1.612, 15.417], [2.274, 1.298, 22.438], [1.414, 6.573, 19.546], [10.14, 7.535, 19.721], [7.524, 8.297, 22.434], [3.399, 10.26, 19.721], [9.449, 6.144, 15.164], [4.493, 5.442, 16.284], [3.69, 10.048, 21.954], [4.938, 6.546, 23.537], [6.411, 6.546, 22.147], [3.691, 6.55, 21.953], [1.883, 4.779, 20.331], [6.238, 7.418, 16.358], [0.833, 8.297, 23.961], [10.375, 2.47, 16.11], [8.113, 9.544, 15.177], [1.281, 2.916, 19.641], [7.858, 4.694, 20.345], [8.715, 10.058, 18.433], [0.833, 1.296, 23.961], [1.607, 6.777, 14.901], [6.083, 4.796, 23.959], [4.88, 0.884, 18.97], [8.352, 5.849, 17.812], [6.931, 4.726, 15.467], [1.884, 9.489, 16.78], [3.358, 6.378, 18.678], [5.019, 8.921, 19.699], [6.679, 7.665, 13.469], [5.06, 1.663, 14.448], [4.729, 2.65, 12.968], [8.604, 0.721, 16.222], [10.204, 9.87, 19.789], [9.997, 4.684, 16.616], [6.602, 9.679, 11.694], [5.491, 5.458, 14.075], [10.17, 1.605, 19.868], [5.653, 8.915, 15.301], [3.453, 4.721, 13.736], [2.014, 0.465, 15.717], [8.739, 1.213, 12.55], [2.497, 8.199, 20.352], [7.609, 8.424, 20.282], [9.99, 8.062, 14.799], [1.785, 9.981, 18.561], [7.91, 2.231, 17.777], [1.97, 8.748, 13.509]]}, "structure_after_r2SCAN": {"cell_angstrom": [10.5, 10.5, 29.0], "elements": "O Si O Si O O O O O O Si O Si O O O O Si O Si O O O Si O O Si O O O O Si Si Si O O Si O Si O O O O O O O Si Si Si O Si O Si Si O Si O O O O Si O Si Si O O O O O O Si O O Hf O O Hf Hf Hf Hf O Hf O O Hf O Hf Hf Hf Hf O Hf O O O Hf O O Hf Hf O O O O O O O O O O O Hf Hf O O O O O Hf O Hf Hf O Hf Hf O O O Hf O O O O O O O Hf O O O O O O O O Ga O O O Ga O Ce Ce Ce O Ce O Ce O O O O O Ce O O O", "tags": "01110011101001001010010001100110000011100011000111010000011110111111101121121222211212222111122112211222212212121121222121121112222112111112121111111111111111111111111", "positions_angstrom": [[3.092, 1.121, 7.405], [9.405, 10.152, 12.58], [5.392, 5.818, 9.494], [7.152, 8.109, 12.06], [2.183, 6.984, 5.613], [3.866, 6.94, 7.654], [1.626, 2.264, 9.346], [0.447, 7.02, 10.331], [2.651, 0.224, 11.808], [9.058, 6.115, 8.323], [3.046, 9.894, 10.499], [5.565, 9.463, 7.246], [1.804, 0.98, 8.37], [0.495, 4.582, 9.585], [3.583, 2.873, 5.591], [0.832, 9.074, 6.252], [9.027, 1.951, 9.913], [8.568, 6.41, 6.812], [2.041, 10.174, 9.262], [7.041, 9.083, 7.808], [3.903, 4.361, 7.888], [8.71, 8.666, 12.442], [1.005, 6.893, 7.925], [4.42, 4.039, 6.373], [9.868, 6.897, 5.923], [7.273, 6.848, 10.995], [6.152, 10.349, 10.242], [9.535, 0.22, 5.244], [8.294, 2.97, 7.873], [2.516, 3.521, 11.462], [2.896, 8.302, 10.761], [8.001, 0.454, 5.777], [0.483, 0.132, 5.979], [3.167, 1.306, 5.8], [6.786, 10.088, 5.039], [8.024, 4.979, 6.19], [2.023, 6.956, 10.795], [7.267, 4.069, 10.071], [1.23, 3.366, 10.456], [7.524, 7.674, 7.054], [7.779, 2.079, 5.598], [0.487, 0.898, 7.425], [6.978, 9.217, 9.382], [2.763, 7.955, 16.756], [7.997, 10.326, 7.306], [5.934, 3.531, 6.58], [3.774, 6.914, 6.01], [7.679, 2.629, 9.389], [3.027, 3.193, 12.991], [-0.231, 10.174, 13.929], [7.532, 3.424, 6.522], [3.888, 7.163, 14.179], [3.947, 5.738, 8.761], [5.308, 9.598, 5.649], [4.627, 8.132, 5.298], [0.841, 7.464, 6.401], [4.285, 0.281, 5.232], [6.603, 1.386, 9.78], [4.561, 10.274, 10.05], [10.355, 0.065, 11.295], [9.67, 1.575, 11.297], [4.343, 5.45, 5.546], [0.074, 6.09, 9.026], [6.455, 5.413, 10.651], [0.158, 2.803, 11.58], [2.04, 6.371, 12.287], [2.063, 2.136, 13.875], [2.792, 5.876, 9.85], [5.577, 3.33, 18.19], [1.712, 0.873, 5.167], [2.346, 7.073, 13.709], [5.778, 4.992, 12.037], [3.258, 2.621, 22.004], [6.32, 9.66, 19.297], [7.022, 0.782, 20.339], [8.458, 7.868, 23.959], [7.869, 6.137, 19.722], [9.755, 2.616, 23.587], [1.844, 7.869, 22.486], [4.507, 2.617, 23.588], [5.979, 9.617, 22.196], [8.116, 2.458, 19.657], [1.911, 0.873, 20.468], [8.507, 6.116, 22.001], [2.365, 5.957, 16.587], [8.458, 0.87, 23.958], [9.755, 6.116, 23.586], [9.756, 9.616, 23.588], [7.092, 0.867, 22.483], [1.727, 2.216, 16.101], [5.803, 6.054, 19.172], [5.381, 1.564, 17.403], [4.048, 10.242, 14.269], [8.507, 9.616, 22.001], [3.209, 7.87, 23.962], [5.946, 5.057, 17.248], [3.883, 1.994, 16.1], [3.209, 4.374, 23.963], [1.843, 4.37, 22.487], [4.185, 6.615, 20.079], [-0.298, 8.883, 16.436], [0.399, 4.367, 24.009], [3.209, 0.87, 23.961], [8.459, 4.368, 23.959], [0.73, 6.119, 22.198], [1.272, 4.166, 16.074], [8.509, 2.617, 22.0], [5.652, 7.866, 24.007], [1.833, 2.234, 18.075], [5.98, 2.616, 22.198], [6.06, 9.895, 17.332], [4.506, 9.616, 23.588], [2.061, -0.028, 13.678], [0.575, 5.943, 17.717], [5.651, 0.867, 24.009], [9.733, 3.518, 18.916], [0.73, 2.617, 22.199], [0.73, 9.619, 22.199], [7.093, 4.367, 22.483], [6.346, 1.182, 15.5], [1.842, 0.868, 22.487], [1.022, 6.159, 19.589], [9.74, 7.125, 19.773], [7.092, 7.868, 22.484], [2.982, 9.845, 19.761], [9.187, 5.924, 15.228], [4.136, 5.13, 16.364], [3.258, 9.618, 22.003], [4.506, 6.116, 23.587], [5.979, 6.116, 22.196], [3.258, 6.12, 22.003], [1.456, 4.36, 20.385], [5.947, 6.983, 16.193], [0.401, 7.867, 24.011], [10.042, 2.129, 16.16], [7.857, 9.234, 15.165], [0.872, 2.508, 19.689], [7.434, 4.282, 20.4], [8.335, 9.632, 18.489], [0.401, 0.866, 24.011], [1.358, 6.498, 14.869], [5.651, 4.366, 24.009], [4.49, 0.451, 18.998], [7.993, 5.456, 17.869], [6.622, 4.342, 15.519], [1.479, 9.219, 16.819], [2.961, 5.966, 18.753], [4.6, 8.498, 19.763], [6.496, 7.545, 13.416], [4.808, 1.429, 14.505], [4.536, 2.526, 13.097], [8.433, 0.362, 16.285], [9.774, 9.452, 19.863], [9.621, 4.344, 16.63], [6.464, 9.582, 11.684], [5.284, 5.271, 14.087], [9.761, 1.182, 19.927], [5.531, 8.666, 15.259], [3.223, 4.566, 13.809], [1.741, 0.192, 15.763], [8.58, 1.098, 12.467], [2.058, 7.808, 20.393], [7.2, 8.009, 20.329], [9.748, 7.799, 14.719], [1.334, 9.637, 18.622], [7.57, 1.748, 17.839], [1.665, 8.544, 13.569]]}, "run_times": ["melt and quench of 2 cells with the learned potential PET-MAD, 64 runs (167 atoms): 2,063 to 5,001 s each on 4 vCPUs (AMD EPYC, Intel Xeon).", "r²SCAN relaxation, 128 runs (167 atoms): 434 to 13,799 s each on 16 vCPUs (AMD EPYC, Intel Xeon).", "HSE06 single point, 4 runs (167 atoms): 563 to 1,136 s each on 16 vCPUs (AMD EPYC, Intel Xeon)."]}